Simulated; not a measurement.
{"formula": "Hf3TiRh2", "space_group": "P4mm", "property": "relaxed structure and formation energy", "method": {"name": "r²SCAN", "program": "dft", "known_error": "On alloys and other crystals with few anions or none in our tests, it missed measured formation enthalpies by 0.05 eV per atom and volumes by 1.5% on average. Its competing phases and elements may have used any of our builds. Put on one zero, their energies agreed within 0.13 meV per atom in nine of ten, but about one magnetic run in fifty ended in another state."}, "notes": ["A learned potential took the relaxation's first steps, and DFT finished it. No distortion of lower symmetry was looked for, except any that an order of spins or orbitals brings, so the crystal may be unstable against one.", "The values with spin–orbit coupling rest on a further run, with no atom moved. All the others leave it out.", "The hull is built from a list of measured and predicted phases of these elements, in the same method. Most of those were relaxed by a learned potential and then loosely by DFT, which in a few left the potential's cell as it was.", "In our tests the cohesive energies of 22 transition metals missed by 0.4 eV per atom on average, and a compound carries its elements' errors in proportion.", "The states at the Fermi level are averaged over about 0.1 eV.", "A label such as Hf1 counts that element's sites, in the structure's order.", "The formation energy is relative to hcp Hf, ω-Ti (lower in r²SCAN than its usual form) and fcc Rh.", "Our list of phases has no other structure of this formula, so none was compared."], "structure": {"cell": {"a": 3.195, "c": 10.43}, "sites": [["Hf", "1a", 0, 0, 0], ["Hf", "1a", 0, 0, 0.3207], ["Hf", "1b", 0.5, 0.5, 0.5159], ["Ti", "1b", 0.5, 0.5, 0.8227], ["Rh", "1a", 0, 0, 0.6784], ["Rh", "1b", 0.5, 0.5, 0.1582]], "relaxed_in": "r²SCAN", "before_relaxation": {"source": "a calculated one from the Open Quantum Materials Database", "space_group": "P4mm", "cell": {"a": 3.21, "c": 10.392}, "sites": [["Hf", "1a", 0, 0, 0], ["Hf", "1a", 0, 0, 0.3213], ["Hf", "1b", 0.5, 0.5, 0.5168], ["Ti", "1b", 0.5, 0.5, 0.8238], ["Rh", "1a", 0, 0, 0.6793], ["Rh", "1b", 0.5, 0.5, 0.1583]]}}, "values": {"formation_energy_eV_per_atom": -0.628, "energy_above_hull_meV_per_atom": 19, "cohesive_energy_eV_per_atom": 6.4, "band_gap_eV": 0.0, "states_at_fermi_level_per_eV_per_atom": 0.64, "unenhanced_sommerfeld_coefficient_mJ_per_K2_per_mol_of_atoms": 1.51, "density_g_per_cm3": 12.31, "volume_Å3_per_atom": 17.75, "magnetic_order": "none", "formation_energy_with_spin_orbit_eV_per_atom": -0.634, "band_gap_with_spin_orbit_eV": 0.0, "states_at_fermi_level_with_spin_orbit_per_eV_per_atom": 0.64, "dimensions_of_bonding": 3, "is_polar": true, "nearest_neighbours_Å": {"Ti–Rh": 2.71, "Hf–Rh": 2.8}, "neighbours": {"Hf1": "5 Rh (4 at 2.80 and 1 at 3.35 Å), 4 Ti at 2.92 Å and 5 Hf (4 at 3.20 and 1 at 3.35 Å)", "Hf2": "4 Rh at 2.82 Å and 9 Hf (4 at 3.04, 4 at 3.20 and 1 at 3.35 Å)", "Hf3": "4 Rh at 2.82 Å, 8 Hf (4 at 3.04 and 4 at 3.20 Å) and 1 Ti at 3.20 Å", "Ti": "4 Rh at 2.71 Å, 5 Hf (4 at 2.92 and 1 at 3.20 Å) and 4 Ti at 3.20 Å", "Rh1": "4 Ti at 2.71 Å, 5 Hf (4 at 2.82 and 1 at 3.35 Å) and 4 Rh at 3.20 Å", "Rh2": "8 Hf (4 at 2.80 and 4 at 2.82 Å) and 4 Rh at 3.20 Å"}, "lowest_mixture_of_other_formulas": [{"formula": "Hf2Rh", "space_group": "I4/mmm", "share_of_atoms": 0.75, "formation_energy_eV_per_atom": -0.641, "structure_is_by_analogy": true}, {"formula": "Ti2Rh", "space_group": "I4/mmm", "share_of_atoms": 0.25, "formation_energy_eV_per_atom": -0.667, "structure_is_from": "the Materials Project"}], "energy_above_that_mixture_meV_per_atom": 19}, "notes_on_the_results": {"notes": ["No lower state came from starting with parallel or opposed spins. The first, coarse run had moments, which died in the relaxation."]}, "run_times": {"relaxation_and_ground_state": ["The learned potential PET-MAD, first guess at the structure, which DFT may not use (6 atoms): 9 s on 4 vCPUs (Intel Xeon).", "r²SCAN single point, 10 runs: from 9 s (6 atoms, 288 k-points, light settings) to 59 s (12 atoms, 144 k-points, spin-polarised, light settings) on 4 vCPUs (AMD EPYC), summing to 5.2 min.", "r²SCAN single point (12 atoms, 144 k-points, spin-polarised, light settings): 21 s on 16 vCPUs (AMD EPYC).", "r²SCAN relaxation, 2 runs (6 atoms, 384 k-points, spin-polarised, 6 steps): 15 to 25 s each on 16 vCPUs (AMD EPYC).", "r²SCAN single point with band energies (6 atoms, 432 k-points, bands at 207 k-points): 30 s on 4 vCPUs (AMD EPYC).", "r²SCAN single point with density of states (6 atoms, 243 k-points, 1,944-point k-mesh for the density of states): 26 s on 4 vCPUs (AMD EPYC).", "r²SCAN+SOC single point with density of states (6 atoms, 243 k-points, 1,944-point k-mesh for the density of states): 28 s on 16 vCPUs (AMD EPYC).", "Together these used 49 vCPU-minutes."]}}